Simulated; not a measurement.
{"formula": "CsFeAlH6", "space_group": "P312", "property": "refractive index and optical absorption", "method": {"name": "r²SCAN by independent particles, moved to HSE06's gap, without excitons, local fields, phonons or spin–orbit coupling", "program": "dft"}, "notes": ["The onsets share the error of HSE06's gap. In our tests on eight compounds of Cr, Fe, Co or Ni without moments, HSE06's gap was always wider than the measured one, by 0.5 to 2.3 eV, about as much as it lay above plain r²SCAN's.", "Coordinates of k are in the reciprocal axes of the conventional cell.", "The remaining notes are on the crystal's structure and ground state.", "The gap in r²SCAN is typically 20 to 30% too narrow, by our tests."], "caution": "Some of these results are doubtful; see the notes after them.", "values": {"refractive_index_at_long_wavelengths": 1.93, "electronic_permittivity": 3.72, "refractive_index_at_589_nm": 1.99, "refractive_index_at_589_nm_by_polarisation": {"across c": 2.03, "along c": 1.92}, "birefringence_at_long_wavelengths": 0.084, "birefringence_at_589_nm": 0.103, "abbe_number": 18, "onset_of_direct_absorption_at_1_per_μm_eV": 3.24, "onset_above_band_gap_eV": 0.27, "onset_of_direct_absorption_at_10_per_μm_eV": 3.66, "direct_absorption_at_589_nm_per_μm": 0, "efficiency_of_an_ideal_solar_cell_0.5_μm_thick_by_direct_absorption_percent": 2.4}, "structure": {"cell": {"a": 4.31, "c": 6.563}, "sites": [["Cs", "1a", 0, 0, 0], ["Fe", "1d", "1/3", "2/3", 0.5], ["Al", "1f", "2/3", "1/3", 0.5], ["H", "6l", 0.0392, 0.3809, 0.3516]], "relaxed_in": "r²SCAN", "starting_structure": "a calculated one from the Alexandria database"}, "ground_state": {"method": "r²SCAN", "program": "dft", "energy_above_hull_meV_per_atom": 0, "magnetic_order": "none"}, "notes_on_the_results": {"notes": ["The shift to HSE06's gap, of 1.39 eV, is probably set by d or f levels. It would then be false for the other transitions, and this spectrum far from the real one.", "Every transition is moved up by 1.39 eV, which makes the least direct gap 3.17 eV, as in HSE06. The band gap in HSE06 is 2.98 eV, and without phonons nothing is absorbed between the two.", "The transition across r²SCAN's least direct gap, at a point near k = (0.34, 0.32, 0.09), is weak: its Kane energy 2|p|²/m is 0.03 eV, as a mean over polarisations (0.00 across c and 0.08 along c). No transition at that point up to 3.0 eV higher has a mean Kane energy of 1 eV.", "The polarisations' onsets lie close together: their spread, from where one reaches 1 per μm to where all do, is 0.05 eV.", "Up to 10 eV, the mean ε₂, smoothed by 0.1 eV, has 5 peaks, of which the lowest in energy and the most prominent are 1.4 at 3.8 eV, 1.7 at 5.3 eV, 3.1 at 6.5 eV and 5.3 at 7.6 eV.", "Sunlight (AM1.5G) offers 2.0 mA/cm² above the band gap of 2.98 eV, of which a film 500 nm thick on a mirror, with no reflection at its front, absorbs 1.0 by direct transitions. With only the radiative loss of a perfect absorber with that gap, a film's efficiency would be 2.4%.", "If this gap lies between the filled and the empty d levels of Fe, HSE06 may overstate it, since in pyrite it sets such levels over 1 eV farther apart than GW does (Zhang and Jiang, 2021, Front. Chem. 9, 747972). The onsets would then be too high, and the index too low."], "on_the_method": {"known_error": "In our test on pyrite, in which so large a shift was set by d levels, this method put the edge of absorption over 1 eV too high."}}, "run_times": {"this_property": ["HSE06 single point with band energies (9 atoms, 81 k-points, bands at 6 k-points): 14 s on 16 vCPUs (AMD EPYC).", "r²SCAN single point with independent-particle optics (9 atoms, 245 k-points, 47 bands, k·p interpolation between the k-points): 34 s on 4 vCPUs (Intel Xeon).", "r²SCAN single point with independent-particle optics (9 atoms, 245 k-points, 1 k-point for the optics, 18 empty bands): 10 s on 4 vCPUs (Intel Xeon).", "Together these used 6.7 vCPU-minutes."]}}